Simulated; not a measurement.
{"formula": "InAlP2", "space_group": "P-4m2", "property": "point defect", "of": {"defect": "In on Al's site"}, "method": {"name": "DD-RSH-CAM supercell at one k-point, with the atoms relaxed from where r²SCAN left them after a search in PBEsol, and corrected for its size, with r²SCAN's changes of energy in a larger supercell of 96 atoms", "program": "VASP 6.6.1, with our DFT code for the band gap and the permittivities, and pydefect 0.10.1 for the correction", "known_error": "This sort of defect wasn't checked systematically, but donors' levels deeper than 0.1 eV were 0.4 eV from measured ones on average, and anion vacancies' 0.2 eV; those tests had no larger supercell and no relaxation in the hybrid."}, "notes": ["An electron that might trap itself beside it wasn't sought. Only the nearest neighbours are listed, so longer bonds may be left out.", "The remaining notes are on the crystal's structure and ground state.", "The gap in r²SCAN is typically 20 to 30% too narrow, by our tests."], "caution": "The crystal's structure or ground state is in some doubt; see the notes after the results.", "structure": {"cell": {"a": 4.017, "c": 5.693}, "sites": [["In", "1a", 0, 0, 0], ["Al", "1c", 0.5, 0.5, 0.5], ["P", "2g", 0, 0.5, 0.2725]], "relaxed_in": "r²SCAN", "starting_structure": "a calculated one, made by putting other elements into a structure from the Materials Project or the Crystallography Open Database and relaxing it with the learned potential PET-OMat"}, "values": {"host_band_gap_eV": 2.38, "stable_charges": [0], "transition_levels": []}, "ground_state": {"method": "r²SCAN", "program": "our DFT code", "energy_above_hull_meV_per_atom": 14, "magnetic_order": "none"}, "notes_on_the_results": {"notes": ["Charges from +2 to −2 were calculated, in a supercell of 48 atoms whose images lie 10.6 Å apart. There, at one mean-value k-point, away from Γ, VASP relaxed 14 defect structures with PBEsol, and then, with r²SCAN, the best at each charge that the defect held. A relaxation stops, often at its first step in the second functional, once it is predicted to gain under 4 meV more in the first or 8 meV in the second, and that gain is counted. One that runs out of steps may have up to 50 meV left. The size correction (after Kumagai and Oba) uses a static permittivity of 10.9.", "VASP then relaxed the perfect cell and two of the defect's structures in DD-RSH-CAM, on the same lattice. The perfect cell's atoms moved by up to 0.01 Å, which gained 0.00 eV, and the defect's structures were given the same moves beforehand. The valence-band top is the perfect cell's highest level, moved by r²SCAN's step from its k-point to the true top, and the gap of 2.4 eV is DD-RSH-CAM's by our DFT code. DD-RSH-CAM's share of exact exchange falls from 100% at short range to 12% at long range, which is the inverse of the crystal's electronic permittivity, and is half way between at 0.4 Å.", "With r²SCAN, VASP also relaxed the states that are stable or nearly so in a larger supercell, of 96 atoms whose images lie 13.9 Å apart, and corrected them likewise. That changed their energies by −0.02 eV at 0. DD-RSH-CAM wasn't run in that cell, and its energies at those charges are given the same changes.", "The defect is neutral at every Fermi level, with no level found in the gap. No positive state was found to be stable in the gap. No negative state was found to be stable in the gap.", "Counting from the valence-band top, the study from r²SCAN's energies, in HSE06's gap of 2.3 eV, has no level in the gap.", "At a charge of 0, it has 4 P at 2.54 Å, where Al had 4 P at 2.39 Å.", "The defect's own relaxation in DD-RSH-CAM gained 0.02 eV at +2 and 0.00 eV at 0.", "The remaining notes are on the crystal's structure and ground state.", "Another structure of this formula, one from Alexandria in space group I-42d, lies 14 meV per atom below the crystal."]}, "run_times": {"this_property": ["Our DFT code, r²SCAN DFPT permittivity and Born charges with their ground state (4 atoms, 150 k-points, 700-point k-mesh for the density and further k-points of its own for the field's response): 20 s on 4 vCPUs (AMD EPYC).", "Our DFT code, RPA@r²SCAN dielectric matrix at one q-point with its ground state (4 atoms, 4 k-points, 824 empty bands, 150 eV screening cutoff): 8 s on 4 vCPUs (AMD EPYC).", "Our DFT code, DD-RSH-CAM single point (4 atoms, 108 k-points): 12 s on 16 vCPUs (AMD EPYC).", "Our DFT code, DD-RSH-CAM's screened stand-in single point with band energies (4 atoms, 108 k-points, bands at 2 k-points): 17 s on 16 vCPUs (AMD EPYC).", "Our DFT code, r²SCAN single point (4 atoms, 96 k-points): 8 s on 4 vCPUs (Intel Xeon Platinum 8259CL).", "Our DFT code, HSE06 single point with band energies (4 atoms, 108 k-points, bands at 2 k-points): 9 s on 16 vCPUs (AMD EPYC).", "Our DFT code, r²SCAN single point with band energies (4 atoms, 245 k-points, bands at 4 k-points): 7 s on 4 vCPUs (AMD EPYC 7R43).", "Our DFT code, r²SCAN DFPT Γ-point phonons, permittivity and Born charges with their ground state (4 atoms, 150 k-points, 700-point k-mesh for the density and further k-points of its own for the field's response): 51 s on 4 vCPUs (Intel Xeon).", "pydefect, finite-size charge corrections, 17 runs: 2 to 3 s each on 4 vCPUs, summing to 36 s.", "Its runs, timed or not, include those on the perfect crystal, and the semilocal search for the defect's structures."]}}